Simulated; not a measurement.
{"formula": "PdIn", "space_group": "Pm-3m", "property": "relaxed structure and ground state", "method": {"name": "r²SCANh", "program": "dft", "in_general": "The crystal is relaxed with density functional theory in a plane-wave PAW code, using r²SCANh, a hybrid of r²SCAN with a tenth of exact exchange, with spin. DFT starts from a learned potential's guess (PET-MAD or PET-OMat) where that lies near the starting structure, and from the starting structure too where the guess goes far. A few collinear magnetic orders are tried wherever a moment survives, and the relaxation keeps the starting symmetry unless such an order lowers it. All this is at 0 K, for perfectly ordered crystals, without zero-point energy, spin–orbit coupling, a Hubbard U or long-range dispersion forces. Here r²SCAN relaxes each crystal first and searches its magnetic orders. r²SCANh then relaxes it again on a coarser k-mesh, and its energy is corrected to the usual mesh by the change that r²SCAN shows between the two. That leaves an error of about 2 meV per atom in an insulator, and up to 20 in a metal. Where both functionals give a crystal no moments and a gap of over 0.15 eV, and r²SCAN shows that the coarser mesh displaces its structure, that is corrected in the same way."}, "notes": ["r²SCANh began from r²SCAN's result, and ran on a coarser k-mesh. Its energy is corrected to the usual mesh by the change that r²SCAN shows between the two, which in a metal leaves it uncertain by 5 to 20 meV per atom."], "values": {"volume_Å3_per_atom": 17.32, "density_g_per_cm3": 10.61, "formation_energy_eV_per_atom": -0.646, "band_gap_eV": 0.0, "magnetic_order": "none"}, "structure": {"cell": {"a": 3.26}, "sites": [["Pd", "1a", 0, 0, 0], ["In", "1b", 0.5, 0.5, 0.5]], "relaxed_in": "r²SCANh", "starting_structure": "a calculated one from the Materials Project", "before_relaxation": {"space_group": "Pm-3m", "cell": {"a": 3.272}, "sites": [["Pd", "1a", 0, 0, 0], ["In", "1b", 0.5, 0.5, 0.5]]}}, "notes_on_the_results": {"notes": ["Relaxed PdIn: space group Pm-3m, 2 atoms in the primitive cell, 17.32 Å³ per atom, 10.61 g/cm³", "Neighbours: Pd has 8 In at 2.82 Å and 6 Pd at 3.26 Å. In has 8 Pd at 2.82 Å and 6 In at 3.26 Å.", "Formation energy: −0.646 eV per atom, from fcc Pd (space group Fm-3m, ferromagnetic in the lowest state that our search found in r²SCANh, unlike the real metal) and tetragonal In (space group I4/mmm).", "Magnetism: no moments. No lower state with moments came from a search in r²SCAN, or from a start with high spins in r²SCANh.", "r²SCAN had relaxed the crystal to 17.44 Å³ per atom.", "Band gap (r²SCANh): none, so it is a metal."]}, "run_times": {"this_calculation": ["r²SCAN single point, 6 runs (2 atoms): from 3 s (1,372 k-points) to 6 s (1,458 k-points, spin-polarised, light settings) on 4 vCPUs (AMD EPYC), summing to 27 s.", "r²SCAN relaxation, 2 runs (2 atoms, 5 steps): 7 s (2,916 k-points) and 10 s (6,912 k-points) on 4 vCPUs (AMD EPYC).", "r²SCANh single point, 3 runs (2 atoms, 1,372 k-points): from 29 s to 91 s (spin-polarised) on 16 vCPUs, summing to 2.9 min.", "r²SCANh relaxation (2 atoms, 1,372 k-points, 4 steps): 68 s on 16 vCPUs (AMD EPYC).", "Together these used 68 vCPU-minutes."]}}